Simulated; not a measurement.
{"formula": "Ge4SiS6", "space_group": "Cc", "property": "electric field gradients and quadrupole couplings", "method": {"name": "r²SCAN+rVV10", "program": "dft", "known_error": "In our tests on 74 crystals, 83 quadrupole couplings of various elements lay typically 10% from the measured ones, and within 25% four times in five, though small ones can be far off."}, "notes": ["The gradients are for atoms at rest. Vzz is the tensor's principal value of largest size. A coupling is the size of eQVzz/h, for the isotope's tabulated quadrupole moment Q (Stone, IAEA, INDC(NDS)-0833, 2021). A site's number counts its element's sites in the structure's order.", "The remaining notes are on the crystal's structure and ground state.", "The gap in r²SCAN+rVV10 is typically 20 to 30% too narrow, by our tests."], "caution": "Some of these results are doubtful; see the notes after them.", "structure": {"cell": {"a": 13.762, "b": 6.585, "c": 12.298, "beta": 110.94}, "sites": [["Ge", "4a", 0, 0.0534, 0], ["Ge", "4a", 0.0424, 0.3742, 0.2851], ["Ge", "4a", 0.2261, 0.2797, 0.7194], ["Ge", "4a", 0.3701, 0.0943, 0.0613], ["Si", "4a", 0.3175, 0.2331, 0.2897], ["S", "4a", 0.0644, 0.2469, 0.4642], ["S", "4a", 0.2306, 0.2474, 0.11], ["S", "4a", 0.2505, 0.0004, 0.8622], ["S", "4a", 0.3068, 0.4968, 0.3863], ["S", "4a", 0.3717, 0.2288, 0.6609], ["S", "4a", 0.4812, 0.2301, 0.3225]], "relaxed_in": "r²SCAN+rVV10", "starting_structure": "a calculated one from the Alexandria database"}, "values": {"sites": {"Ge1": {"Vzz_1e21_V_per_m2": -15.2, "asymmetry": 0.43, "isotope": "73Ge", "quadrupole_coupling_size_MHz": 72.2, "highest_NQR_line_MHz": 11.9}, "Ge2": {"Vzz_1e21_V_per_m2": -15.0, "asymmetry": 0.97, "isotope": "73Ge", "quadrupole_coupling_size_MHz": 71.1, "highest_NQR_line_MHz": 10.9}, "Ge3": {"Vzz_1e21_V_per_m2": -8.34, "asymmetry": 0.66, "isotope": "73Ge", "quadrupole_coupling_size_MHz": 39.5, "highest_NQR_line_MHz": 6.35}, "Ge4": {"Vzz_1e21_V_per_m2": -7.38, "asymmetry": 0.5, "isotope": "73Ge", "quadrupole_coupling_size_MHz": 35.0, "highest_NQR_line_MHz": 5.7}, "Si": {"Vzz_1e21_V_per_m2": -1.37, "asymmetry": 0.9}, "S1": {"Vzz_1e21_V_per_m2": 11.3, "asymmetry": 0.93, "Vzz_axis": "at 23° to its shortest bond (to Ge)", "isotope": "33S", "quadrupole_coupling_size_MHz": 18.9, "highest_NQR_line_MHz": 10.7}, "S2": {"Vzz_1e21_V_per_m2": -11.7, "asymmetry": 0.49, "Vzz_axis": "at 89° to its shortest bond (to Si)", "isotope": "33S", "quadrupole_coupling_size_MHz": 19.6, "highest_NQR_line_MHz": 10.2}, "S3": {"Vzz_1e21_V_per_m2": -9.07, "asymmetry": 0.41, "Vzz_axis": "at 82° to its shortest bond (to Si)", "isotope": "33S", "quadrupole_coupling_size_MHz": 15.2, "highest_NQR_line_MHz": 7.82}, "S4": {"Vzz_1e21_V_per_m2": -9.53, "asymmetry": 0.15, "Vzz_axis": "at 81° to its shortest bond (to Si)", "isotope": "33S", "quadrupole_coupling_size_MHz": 16.0, "highest_NQR_line_MHz": 8.03}, "S5": {"Vzz_1e21_V_per_m2": -8.44, "asymmetry": 0.74, "Vzz_axis": "at 70° to its shortest bond (to Ge)", "isotope": "33S", "quadrupole_coupling_size_MHz": 14.2, "highest_NQR_line_MHz": 7.7}, "S6": {"Vzz_1e21_V_per_m2": -11.1, "asymmetry": 0.19, "Vzz_axis": "at 87° to its shortest bond (to Si)", "isotope": "33S", "quadrupole_coupling_size_MHz": 18.6, "highest_NQR_line_MHz": 9.37}}}, "ground_state": {"method": "r²SCAN+rVV10", "program": "dft", "energy_above_hull_meV_per_atom": 123, "magnetic_order": "none"}, "notes_on_the_results": {"notes": ["By Löwdin's projections, S1's p orbital along the axis of Vzz holds 1.26 electrons, and the two across it 1.64 each on average; S2's p orbital along the axis of Vzz holds 1.74 electrons, and the two across it 1.40 each on average; S6's p orbital along the axis of Vzz holds 1.72 electrons, and the two across it 1.40 each on average. These counts move charge from anions to cations, so they compare only between sites with like neighbours, and to about 0.03 electron. In our tests such counts followed large changes of a gradient, but not always those of about 10%.", "Where the asymmetry is near 1, Vzz's sign and axis say little."]}, "run_times": {"this_property": ["r²SCAN+rVV10 single point with electric field gradients (22 atoms, 81 k-points): 18 s on 16 vCPUs (AMD EPYC).", "r²SCAN+rVV10 single point (22 atoms, 81 k-points): 31 s on 16 vCPUs (AMD EPYC).", "Together these used 13 vCPU-minutes."]}}